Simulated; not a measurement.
{"formula": "Cs2Li2SiO4", "space_group": "P-1", "property": "effective masses", "method": {"name": "r²SCAN without spin–orbit coupling or phonons, as the bare bands' conductivity masses, averaged over each edge's carriers at 300 K", "program": "The DFT code and BoltzTraP2 26.3.1", "known_error": "We have no test on bands as narrow as its holes', whose masses depend strongly on the functional, and whose real carriers often hop as small polarons, while in our tests the electrons' masses of 12 semiconductors were 8% off HSE06's."}, "notes": ["A carrier's mass is the harmonic mean over directions.", "The distance to the next band is the least at one k-point, among the states within 0.1 eV of the edge.", "Coordinates of k are in the reciprocal axes of the conventional cell.", "The remaining notes are on the crystal's structure and ground state.", "The gap in r²SCAN is typically 20 to 30% too narrow, by our tests."], "structure": {"cell": {"a": 5.551, "b": 5.749, "c": 9.307, "alpha": 84.06, "beta": 76.61, "gamma": 87.33}, "sites": [["Cs", "2i", 0.0173, 0.152, 0.2862], ["Cs", "2i", 0.2876, 0.7329, 0.0168], ["Li", "2i", 0.1979, 0.5891, 0.421], ["Li", "2i", 0.4346, 0.1866, 0.4396], ["Si", "2i", 0.359, 0.3164, 0.7024], ["O", "2i", 0.149, 0.3589, 0.5994], ["O", "2i", 0.237, 0.2057, 0.8694], ["O", "2i", 0.4241, 0.8595, 0.3896], ["O", "2i", 0.4952, 0.4422, 0.2939]], "relaxed_in": "r²SCAN", "starting_structure": "a calculated one from the Materials Project"}, "values": {"electron_mass_mₑ": 0.55, "electron_masses_by_direction_mₑ": {"at 20° from [110]": 0.4, "at 15° from [011]": 0.67, "at 18° from [1−10]": 0.69}, "electron_density_of_states_mass_mₑ": 0.55, "effective_density_of_conduction_states_at_300_K_per_cm3": 1e+19, "conduction_bottom_at": "Γ", "distance_to_the_next_conduction_band_eV": 0.8, "hole_mass_mₑ": 5.4, "hole_masses_by_direction_mₑ": {"at 19° from [10−1]": 3.4, "at 12° from [101]": 4.5, "at 7° from b": 26}, "hole_density_of_states_mass_mₑ": 5.9, "effective_density_of_valence_states_at_300_K_per_cm3": 3.6e+20, "valence_top_at": "zone-boundary point k = (0, 0.5, 0.5)", "distance_to_the_next_valence_band_eV": 0.02}, "ground_state": {"method": "r²SCAN", "program": "dft", "energy_above_hull_meV_per_atom": 0, "magnetic_order": "none"}, "run_times": {"this_property": ["r²SCAN single point with band energies, 5 runs (18 atoms, 36 k-points): from 8 s (bands at 98 k-points) to 12 s (bands at 320 k-points) on 16 vCPUs (AMD EPYC), summing to 53 s.", "BoltzTraP2, band interpolation and Boltzmann transport (18 atoms, 5 bands, 620 irreducible k-points): 9 s on 4 vCPUs (AMD EPYC).", "Together these used 15 vCPU-minutes."]}}